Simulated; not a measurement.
{"material": "amorphous SiO₂/largely crystalline HfO₂ with an oxide layer of 75% Sn and 25% Al", "family": "dipole layers between amorphous silica and largely crystalline hafnia", "design": {"dopant": "Sn", "codopant": "Al", "share": 25}, "added_cations_1e14_per_cm2": {"Al": 1.81, "Sn": 5.44}, "method": "Learned potentials made this structure. NEP89 quenched the two films, and PET-MAD relaxed them, and then, with every mass set to 25 u, melted the middle of the stack at 5000 K, held it at 3200 K for 4.5 ps, cooled it to 1400 K in 9 ps and then to 100 K, and relaxed it. r²SCAN at 500 eV (PAW, Γ point, dipole correction) then relaxed it for up to 12 steps, towards 0.12 eV/Å. Atoms tagged 0 stayed where the potentials put them, and those tagged 2 moved as one body. The undoped stacks' and crystalline oxides' values were calculated beforehand in the DFT code, with the same PAW files. A threshold shift is the vacuum step of a blank, which is the same stack with a layer of HfO₂, less this stack's.", "check_against_measurements": "This method missed its check: for six elements, differences between mean shifts were 0.32 V off, where 0.25 was allowed and predicting no change gives 0.44. That supports a large change's direction, and not its size. The other quantities are unchecked. Measured with Al alone, in other stacks: +40 mV for each 10¹⁴/cm² (Suarez-Segovia et al., IEEE Electron Device Letters), and +0.12 V for 0.56 nm of its oxide (Zheng et al., IEEE Transactions on Electron Devices, 2022). No measured shift was compared for Sn.", "limits": "There is no silicon channel, gate metal or fixed charge, and the layer was put at the interface by hand. The potentials have no explicit long-range electrostatics. PET-MAD's energies favour large dipoles more than r²SCAN's do, so it probably exaggerates differences between layers. The slab's free faces can set its gap. The melt's height is fixed by an assumed volume for each oxide, which the added thickness mostly repeats.", "note": "This is one small glass. Its step scatters from glass to glass by 0.6 to 1.2 V, depending on the layer, so only the mean of many is a prediction. A state's shares are as the DFT code divides it among the atoms, and another division would give other shares.", "zero_of_the_shifts": "The blank only adds HfO₂ to HfO₂, which should shift nothing, yet its vacuum step lies 0.26 ± 0.05 V from that of the stack with no layer, for an unknown cause. So the zero of these shifts is unsure by about that much, and those from the blank were mostly more negative than the measured ones.", "threshold_shift_of_all_cells_V": {"mean": 0.015, "standard_error": 0.067, "cells": 117, "mean_from_the_stack_with_no_layer": 0.282}, "r2SCAN": {"vacuum_step_hafnia_less_silica_eV": -1.44, "slab_gap_eV": 2.76, "highest_filled_state_shares": {"Si": 0.0, "O": 0.95, "Hf": 0.02, "Sn": 0.01, "Al": 0.01}, "lowest_empty_state_shares": {"Si": 0.02, "O": 0.57, "Hf": 0.05, "Sn": 0.35, "Al": 0.02}, "threshold_shift_V": -0.161, "largest_force_left_eV_per_angstrom": 0.098, "dopants": {"Al": {"effective_coordination_number": 3.94, "oxygen_bond_angstrom": 1.77, "share_of_its_oxygens_on_Si": 0.25, "share_of_its_oxygens_on_Hf": 0.38}, "Sn": {"effective_coordination_number": 4.75, "oxygen_bond_angstrom": 2.017, "share_of_its_oxygens_on_Si": 0.27, "share_of_its_oxygens_on_Hf": 0.5}}, "Si_O_Si_bridges": 43, "oxygens_on_one_Si": 10, "O_O_bonds": 0}, "structure_from_the_learned_potentials": {"cell_angstrom": [10.5, 10.5, 29.0], "elements": "Si Si Si Si O Si O O O O O O O O Si O Si O O O O Si Si O Si O Si Si O Si O Si O O Si O O Si Si O Si O O O Si O Si O O O O O O O O Si O O O Si O O O O O O Si O O O Si O O O O Hf Hf Hf O O Hf O Hf O Hf O O Hf O O Hf Hf O O Hf Hf O O Hf Hf O O O O Hf O O Hf O Hf O O Hf O O O O O O O Hf O O O O Hf Hf O O O O O Hf Hf O O O O O O O O Hf Hf O O O O O O O O Sn O O O O Sn Sn O O Sn Al Al Sn Sn O", "tags": "10110101010010101001100110010000001010010001110011011111001011010101111012222222211112211112212111111122111221212121221211121121221112221212222211111111111111111111111", "positions_angstrom": [[6.398, 0.252, 13.663], [0.029, 0.477, 6.194], [8.495, 10.313, 11.394], [1.413, 1.094, 9.864], [0.359, 4.674, 5.555], [9.512, 2.612, 10.898], [9.82, 3.483, 7.577], [9.583, 1.745, 15.276], [0.684, 6.24, 7.765], [7.102, 1.062, 14.882], [0.181, 1.954, 5.543], [3.672, 9.9, 7.847], [10.126, 7.643, 9.933], [10.15, 7.222, 5.566], [4.567, 3.931, 9.499], [7.643, 7.976, 5.644], [10.279, 6.232, 9.105], [6.54, 6.491, 7.442], [8.519, 3.264, 5.274], [5.113, 10.364, 10.051], [1.267, 8.106, 11.998], [5.299, 6.483, 8.454], [2.772, 0.63, 7.245], [5.952, 5.322, 14.795], [8.157, 1.697, 15.968], [7.267, 3.893, 7.497], [9.726, 9.904, 8.715], [3.079, 5.002, 11.814], [4.418, 3.445, 7.946], [9.18, 8.419, 6.071], [9.658, 9.838, 5.395], [4.358, 3.107, 6.376], [4.987, 6.878, 5.364], [2.139, 1.494, 8.473], [0.14, 5.08, 11.789], [1.559, 10.446, 6.403], [7.109, 10.435, 12.232], [0.732, 6.16, 6.135], [6.57, 6.749, 5.854], [5.23, 7.985, 9.036], [3.713, 6.039, 6.026], [9.44, 8.628, 7.69], [3.912, 6.239, 7.63], [5.248, 2.751, 10.368], [4.25, 9.247, 9.26], [3.45, 6.588, 11.812], [8.556, 4.02, 8.452], [9.779, 0.637, 7.639], [9.134, 1.264, 11.675], [9.824, 6.423, 12.25], [2.232, 6.563, 5.633], [0.415, 2.31, 10.168], [5.489, 5.286, 9.519], [9.306, 9.06, 12.032], [8.437, 3.116, 9.786], [10.254, 7.848, 11.564], [7.074, 5.351, 5.204], [8.817, 5.601, 8.775], [9.704, 3.788, 11.984], [9.993, 3.36, 5.966], [0.475, 5.258, 10.197], [2.496, 1.015, 11.077], [3.708, 4.437, 5.678], [0.59, 10.181, 9.612], [3.584, 1.677, 6.287], [1.589, 4.871, 12.459], [7.146, 3.866, 5.872], [3.205, 4.377, 10.297], [3.076, 8.713, 10.248], [8.477, 10.065, 9.774], [2.862, 8.123, 11.754], [5.812, 2.971, 5.642], [6.348, 5.772, 17.998], [0.722, 6.701, 23.743], [7.725, 6.7, 23.736], [4.225, 0.082, 22.266], [5.974, 2.746, 23.366], [7.724, 0.084, 22.267], [5.974, 4.217, 21.974], [9.477, 6.745, 21.781], [9.474, 2.746, 23.373], [4.065, 5.514, 16.807], [4.136, 9.604, 18.293], [9.885, 3.101, 17.867], [0.247, 3.298, 15.705], [5.976, 6.744, 21.78], [9.475, 4.217, 21.982], [4.224, 4.346, 18.517], [0.703, 0.461, 20.059], [4.51, 5.506, 20.117], [7.547, 9.639, 18.325], [7.725, 5.332, 22.263], [7.72, 3.894, 23.794], [1.242, 4.822, 16.6], [0.725, 5.334, 22.269], [7.819, 4.267, 18.347], [5.823, 0.332, 18.26], [7.582, 8.208, 19.879], [0.825, 4.452, 18.625], [2.47, 1.714, 19.702], [2.404, 5.814, 18.602], [4.667, 2.742, 15.778], [2.471, 1.497, 21.784], [2.473, 9.47, 21.982], [9.655, 1.701, 19.643], [0.733, 2.963, 20.038], [7.904, 2.858, 19.762], [0.722, 0.084, 22.269], [5.976, 1.494, 21.783], [5.978, 6.972, 19.678], [2.471, 6.748, 21.785], [5.874, 8.314, 17.655], [4.224, 5.332, 22.265], [5.97, 3.301, 18.286], [4.226, 6.699, 23.739], [2.7, 8.232, 17.85], [9.473, 9.468, 21.977], [4.225, 3.892, 23.792], [4.039, 0.23, 20.113], [5.975, 9.466, 21.977], [6.002, 1.787, 19.669], [7.884, 0.329, 20.004], [7.748, 5.573, 20.079], [0.724, 1.451, 23.744], [8.287, 0.809, 17.344], [9.402, 7.132, 19.679], [2.474, 2.746, 23.369], [3.987, 7.503, 15.337], [7.723, 9.142, 23.794], [0.721, 9.144, 23.794], [0.523, 5.696, 20.204], [0.538, 8.228, 19.772], [2.285, 7.39, 19.779], [2.473, 7.996, 23.37], [4.225, 9.141, 23.793], [0.724, 3.894, 23.796], [0.59, 7.363, 16.022], [7.724, 1.451, 23.743], [4.282, 8.154, 19.82], [4.224, 1.45, 23.738], [2.474, 4.218, 21.98], [9.474, 1.497, 21.787], [5.975, 7.994, 23.366], [9.473, 7.995, 23.367], [7.994, 6.531, 15.779], [5.143, 1.324, 13.148], [3.792, 10.141, 15.828], [2.528, 3.23, 18.218], [5.871, 9.37, 14.247], [9.868, 4.638, 14.579], [2.826, 0.71, 17.931], [7.773, 3.343, 16.283], [3.202, 1.482, 16.122], [3.997, 4.05, 12.738], [1.806, 2.303, 15.095], [4.243, 2.773, 19.993], [9.505, 5.757, 18.043], [5.686, 6.681, 16.26], [7.939, 4.779, 14.677], [3.508, 9.061, 12.886], [7.117, 3.509, 13.386], [4.433, 1.222, 11.25], [4.179, 9.045, 14.497], [9.508, 7.025, 16.654], [2.352, 6.644, 16.544], [5.269, 3.469, 14.065], [8.977, 8.305, 17.769]]}, "structure_after_r2SCAN": {"cell_angstrom": [10.5, 10.5, 29.0], "elements": "Si Si Si Si O Si O O O O O O O O Si O Si O O O O Si Si O Si O Si Si O Si O Si O O Si O O Si Si O Si O O O Si O Si O O O O O O O O Si O O O Si O O O O O O Si O O O Si O O O O Hf Hf Hf O O Hf O Hf O Hf O O Hf O O Hf Hf O O Hf Hf O O Hf Hf O O O O Hf O O Hf O Hf O O Hf O O O O O O O Hf O O O O Hf Hf O O O O O Hf Hf O O O O O O O O Hf Hf O O O O O O O O Sn O O O O Sn Sn O O Sn Al Al Sn Sn O", "tags": "10110101010010101001100110010000001010010001110011011111001011010101111012222222211112211112212111111122111221212121221211121121221112221212222211111111111111111111111", "positions_angstrom": [[6.393, 0.161, 13.549], [0.029, 0.477, 6.194], [8.508, 10.309, 11.351], [1.383, 1.115, 9.848], [0.359, 4.674, 5.555], [9.49, 2.6, 10.85], [9.82, 3.483, 7.577], [9.572, 1.686, 14.826], [0.684, 6.24, 7.765], [7.088, 0.894, 14.81], [0.181, 1.954, 5.543], [3.672, 9.9, 7.847], [10.12, 7.656, 9.914], [10.15, 7.222, 5.566], [4.55, 3.926, 9.49], [7.643, 7.976, 5.644], [10.278, 6.238, 9.098], [6.54, 6.491, 7.442], [8.519, 3.264, 5.274], [5.045, 10.306, 10.077], [1.253, 8.068, 11.982], [5.299, 6.483, 8.454], [2.772, 0.63, 7.245], [5.99, 5.257, 14.377], [8.244, 1.638, 15.692], [7.267, 3.893, 7.497], [9.726, 9.904, 8.715], [3.037, 4.967, 11.765], [4.418, 3.445, 7.946], [9.18, 8.419, 6.071], [9.658, 9.838, 5.395], [4.358, 3.107, 6.376], [4.987, 6.878, 5.364], [2.139, 1.494, 8.473], [0.103, 5.081, 11.781], [1.559, 10.446, 6.403], [7.096, 10.462, 12.109], [0.732, 6.16, 6.135], [6.57, 6.749, 5.854], [5.248, 7.982, 9.036], [3.713, 6.039, 6.026], [9.44, 8.628, 7.69], [3.912, 6.239, 7.63], [5.193, 2.722, 10.362], [4.22, 9.206, 9.232], [3.414, 6.554, 11.777], [8.556, 4.02, 8.452], [9.779, 0.637, 7.639], [9.181, 1.242, 11.634], [9.772, 6.424, 12.215], [2.232, 6.563, 5.633], [0.397, 2.349, 10.116], [5.477, 5.279, 9.521], [9.302, 9.062, 12.02], [8.396, 3.09, 9.76], [10.236, 7.844, 11.543], [7.074, 5.351, 5.204], [8.817, 5.601, 8.775], [9.648, 3.795, 11.918], [9.993, 3.36, 5.966], [0.474, 5.279, 10.2], [2.432, 1.025, 11.081], [3.708, 4.437, 5.678], [0.57, 10.195, 9.624], [3.584, 1.677, 6.287], [1.554, 4.844, 12.441], [7.146, 3.866, 5.872], [3.162, 4.37, 10.243], [2.991, 8.605, 10.107], [8.463, 10.055, 9.743], [2.828, 8.084, 11.639], [5.812, 2.971, 5.642], [6.395, 5.677, 17.548], [0.778, 6.596, 23.275], [7.781, 6.595, 23.268], [4.281, -0.023, 21.798], [6.03, 2.641, 22.898], [7.78, -0.022, 21.799], [6.03, 4.112, 21.506], [9.532, 6.64, 21.313], [9.529, 2.641, 22.905], [4.144, 5.431, 16.341], [4.188, 9.507, 17.844], [10.026, 2.988, 17.302], [0.323, 3.181, 15.269], [6.031, 6.639, 21.312], [9.531, 4.112, 21.514], [4.286, 4.212, 18.017], [0.735, 0.348, 19.624], [4.573, 5.393, 19.631], [7.607, 9.522, 17.891], [7.781, 5.226, 21.795], [7.776, 3.789, 23.326], [1.372, 4.705, 16.104], [0.78, 5.228, 21.801], [7.868, 4.202, 17.946], [5.902, 0.236, 17.782], [7.64, 8.105, 19.409], [0.889, 4.343, 18.133], [2.488, 1.604, 19.262], [2.489, 5.644, 18.146], [4.632, 2.715, 15.636], [2.527, 1.392, 21.316], [2.529, 9.365, 21.514], [9.678, 1.545, 19.118], [0.775, 2.848, 19.513], [8.015, 2.76, 19.312], [0.778, -0.021, 21.801], [6.032, 1.389, 21.315], [6.012, 6.872, 19.231], [2.526, 6.643, 21.317], [5.928, 8.217, 17.208], [4.28, 5.227, 21.797], [6.06, 3.214, 17.916], [4.282, 6.594, 23.271], [2.787, 8.077, 17.398], [9.529, 9.363, 21.509], [4.281, 3.786, 23.324], [4.159, 0.159, 19.65], [6.031, 9.361, 21.508], [6.037, 1.666, 19.228], [7.903, 0.215, 19.575], [7.811, 5.486, 19.629], [0.78, 1.346, 23.276], [8.503, 0.791, 17.098], [9.478, 7.036, 19.221], [2.53, 2.64, 22.901], [4.019, 7.428, 14.936], [7.779, 9.037, 23.326], [0.777, 9.038, 23.326], [0.585, 5.587, 19.722], [0.618, 8.108, 19.287], [2.356, 7.24, 19.308], [2.529, 7.891, 22.902], [4.281, 9.036, 23.325], [0.78, 3.789, 23.328], [0.655, 7.253, 15.575], [7.78, 1.346, 23.275], [4.335, 8.059, 19.377], [4.279, 1.344, 23.27], [2.53, 4.113, 21.512], [9.529, 1.392, 21.319], [6.03, 7.889, 22.898], [9.529, 7.89, 22.899], [8.005, 6.463, 15.347], [5.1, 1.22, 13.107], [3.907, 10.128, 15.564], [2.59, 3.034, 17.66], [5.926, 9.216, 14.029], [9.885, 4.635, 14.316], [2.724, 0.484, 17.571], [7.792, 3.263, 15.939], [3.162, 1.438, 15.878], [3.924, 3.968, 12.669], [1.85, 2.1, 14.649], [4.258, 2.678, 19.502], [9.574, 5.662, 17.572], [5.755, 6.628, 15.826], [7.961, 4.674, 14.293], [3.526, 9.12, 12.649], [7.092, 3.288, 13.158], [4.364, 1.188, 11.221], [4.21, 9.015, 14.238], [9.558, 6.925, 16.177], [2.415, 6.527, 16.076], [5.273, 3.372, 13.909], [9.031, 8.221, 17.283]]}, "run_times": ["melt and quench of 2 cells with the learned potential PET-MAD, 64 runs (167 atoms): 3,048 to 6,376 s each on 4 vCPUs (AMD EPYC, Intel Xeon).", "r²SCAN relaxation, 128 runs (167 atoms): 121 to 1,069 s each on 16 vCPUs (AMD EPYC, Intel Xeon).", "HSE06 single point, 2 runs (167 atoms): 649 to 962 s each on 16 vCPUs (Intel Xeon)."]}